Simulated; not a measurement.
{"formula": "CdSb2O6", "space_group": "P-31m", "property": "Seebeck coefficient against doping and temperature", "of": {"carriers": "electrons"}, "method": {"name": "Boltzmann equation at a constant relaxation time, on r²SCAN's bands with spin–orbit coupling", "program": "The DFT code and BoltzTraP2 26.3.1", "known_error": "In our only tests with gaps over 1 eV in r²SCAN, on three oxides and TiCoSb, whose gaps reach 2.2 eV, it fell short of all 14 measured coefficients, typically by a third."}, "notes": ["BoltzTraP2 interpolated the bands from 156 k-points that symmetry leaves distinct, and misses further points near the edges by about 2 meV.", "Each mass is that of one parabolic band with as many electrons and the same conductivity or Seebeck coefficient.", "The values without an axis are for grains of all orientations side by side.", "While one sign of carrier conducts, the coefficient depends on how the relaxation time changes with energy, and not on its length. The second set of values has scattering in proportion to the density of states, which in doped crystals missed measurements by more, nearly always falling short, and sometimes had the wrong sign.", "The highest power factor is sought among the dopings of 10¹⁷ to 10²¹ per cm³ that give the coefficient the carriers' own sign, and leave the Fermi level within 0.5 eV of the gap.", "Doping only moves the Fermi level in the static crystal's bands, which is crude at 10²¹ per cm³. Phonon drag and polarons are left out, and whether the crystal can be so doped or so heated isn't calculated.", "The remaining notes are on the crystal's structure and ground state.", "The gap of an oxide of Zn, Cd, In or tetravalent Sn in r²SCAN is often half the real one."], "caution": "Some of these results are doubtful; see the notes after them.", "structure": {"cell": {"a": 5.26, "c": 4.827}, "sites": [["Cd", "1a", 0, 0, 0], ["Sb", "2d", "1/3", "2/3", 0.5], ["O", "6k", 0.3657, 0, 0.2764]], "relaxed_in": "r²SCAN", "starting_structure": "a calculated one from the Materials Project"}, "values": {"net_doping_per_cm3": [1e+18, 1e+19, 1e+20, 1e+21], "seebeck_coefficient_microvolt_per_K": {"300 K": [-325, -145, -39, null], "600 K": [-415, -223, -75, null], "900 K": [-468, -274, -108, null]}, "seebeck_coefficient_with_scattering_by_density_of_states_microvolt_per_K": {"300 K": [-276, -107, -22, null], "600 K": [-365, -178, -45, null], "900 K": [-417, -224, -69, null]}, "seebeck_coefficient_by_axis_microvolt_per_K": {"a": {"300 K": [-325, -145, -39, null], "600 K": [-415, -224, -76, null], "900 K": [-469, -274, -108, null]}, "c": {"300 K": [-324, -144, -38, null], "600 K": [-414, -222, -75, null], "900 K": [-467, -273, -107, null]}}, "conductivity_over_relaxation_time_1e18_per_ohm_m_s": {"300 K": [0.1, 1.0, 9.3, null], "600 K": [0.1, 0.99, 9.2, null], "900 K": [0.097, 0.96, 9.0, null]}, "conductivity_over_relaxation_time_by_axis_1e18_per_ohm_m_s": {"a": {"300 K": [0.11, 1.1, 9.9, null], "600 K": [0.11, 1.1, 9.8, null], "900 K": [0.1, 1.0, 9.6, null]}, "c": {"300 K": [0.091, 0.89, 8.0, null], "600 K": [0.087, 0.86, 7.9, null], "900 K": [0.084, 0.83, 7.7, null]}}, "fermi_level_above_the_conduction_band_bottom_eV": {"300 K": [-0.03, 0.05, 0.27, null], "600 K": [-0.12, 0.02, 0.27, null], "900 K": [-0.23, -0.04, 0.25, null]}, "conductivity_mass_in_electron_masses": {"300 K": [0.27, 0.28, 0.3, null], "600 K": [0.28, 0.28, 0.31, null], "900 K": [0.29, 0.29, 0.31, null]}, "seebeck_mass_in_electron_masses": {"300 K": [0.27, 0.27, 0.28, null], "600 K": [0.27, 0.27, 0.28, null], "900 K": [0.27, 0.28, 0.28, null]}, "highest_power_factor_over_relaxation_time_1e10_W_per_m_K2_s": {"300 K": 2.1, "600 K": 5.9, "900 K": 11}, "doping_at_that_power_factor_per_cm3": {"300 K": 1e+19, "600 K": 3e+19, "900 K": 6e+19}, "seebeck_coefficient_at_that_power_factor_microvolt_per_K": {"300 K": -130, "600 K": -134, "900 K": -136}, "gap_of_these_bands_eV": 2.43}, "ground_state": {"method": "r²SCAN", "program": "dft", "energy_above_hull_meV_per_atom": 0, "magnetic_order": "none"}, "notes_on_the_results": {"notes": ["The bands have a gap of 2.43 eV, against a gap of 2.42 eV without spin–orbit coupling.", "Within 0.3 eV of their bottom, the conduction bands have minima at Γ (one valley).", "A null Seebeck coefficient at one doping is where the Fermi level would lie over 0.5 eV beyond the gap, which wasn't calculated."]}, "run_times": {"this_property": ["r²SCAN+SOC single point with band energies, 2 runs (9 atoms, 96 k-points): 5 s (bands at 52 k-points) and 14 s (bands at 138 k-points) on 16 vCPUs (AMD EPYC).", "r²SCAN+SOC single point with band energies (9 atoms, 96 k-points, bands at 6 k-points): 8 s on 4 vCPUs (AMD EPYC).", "BoltzTraP2, band interpolation and Boltzmann transport (9 atoms, 9 bands, 156 irreducible k-points): 11 s on 4 vCPUs (AMD EPYC).", "BoltzTraP2, band interpolation and search for valleys (9 atoms, 9 bands, 156 irreducible k-points): 5 s on 4 vCPUs (AMD EPYC).", "Together these used 6.7 vCPU-minutes."]}}